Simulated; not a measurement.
{"property": "charge levels of a point defect", "host": "bixbyite In₂O₃", "formula": "In2O3", "space_group": "Ia-3", "defect": "Si on a site of In", "symbol": "Si_In", "method": "The defects' values and the gaps are calculated by DFT, and not measured. The main ones are the hybrid HSE06's, with PBE0's and r²SCAN's beside them where those were obtained. The program is the DFT code, a plane-wave PAW code, at 420 eV, with one mean-value k-point in each supercell. In every functional the cell is held at r²SCAN's lattice, and the host's sites and the distances between them are r²SCAN's. At each charge r²SCAN relaxed many starts in the small cell (sites, bonds made or broken, spins and random moves), and the best of those in the main cell. HSE06 then relaxed the best few at the charges that might be stable, with further starts where a carrier might settle on one atom. PBE0, whose gap is wider, relaxed HSE06's lowest states again. Charged cells have Kumagai and Oba's correction (Phys. Rev. B 89, 195205), by our own code, with the static permittivity. Band edges are the perfect crystal's in the same functional, a hybrid's from a coarse mesh plus r²SCAN's change to a fine one, and they aren't shifted to the measured gap. As a check of the size, r²SCAN's lowest structures were relaxed again in the large cell. There is no spin–orbit coupling, dispersion term or vibrational energy. Each run's spin is collinear and fixed. Open shells with no net spin were tried only on dangling bonds in a covalent crystal, or where some moments had turned over by themselves. Holes on separate anions were mostly tried only with parallel spins, so their net spin is undecided.", "known_error": "Against 60 measured levels of pairs, most of them in Si and none a deep one in an oxide, this method's HSE06 missed by 0.09 eV on average and by at most 0.42, so close levels or spins may be in the wrong order, and 14 of the 60 came out metastable or at or beyond a band's edge. Against 18 measured binding energies HSE06 missed by 0.21 eV on average and by at most 0.74, nearly always binding too strongly. Other functionals' values weren't checked against measurements. Levels in wide-gap oxides and nitrides are probably less sure, since they move with the share of exact exchange. The large cell moved about 95% of r²SCAN's levels and bindings by 0.09 eV or less, though it tends to move a layered host's further. Searching 61 defects again, with three times the random moves, found a lower state in HSE06 for 5 of them, by 0.2 to 0.5 eV, and at 7 of 183 stable charges.", "definitions": "Each charge has the lowest sites, shape and spin that were found for it, so a level may join states on unlike sites. Levels are thermodynamic. Stable charges, structures and unlabelled values are HSE06's. A level at or just beyond an edge is of a localised state, and may lie inside the real gap, above all where HSE06's is too narrow. Another functional's values are for the same charges, from its own valence band, and may lie outside its own gap. They're left out where no such state was obtained in it, or its lowest isn't counted. A state isn't counted if a carrier has over 30% of its weight spread on the far half of the atoms, so shallow, hydrogen-like levels are missing, and such a donor or acceptor shows as charged across the gap. Nor is one in which the host breaks down at an extreme charge, by joining its anions with more holes than the parts bring or by further atoms leaving their sites, though most that have a milder charge's shape do count, as do most pairs with v_O at +2. Such states weren't searched in full. A state's energy is its cell's less the perfect cell's, with its electrons exchanged at the valence band's top and no reservoir for its atoms. Its nearest atoms are in Å from its middle. An atom's moment is the spin in its share of the cell, which can be a neighbour's dangling bond's. A small v is a vacancy.", "band_gap_eV": {"HSE06": 2.6, "PBE0": 3.3, "r2SCAN": 1.66}, "stable_charges_in_HSE06": [1], "charge_transition_levels": [], "states": [{"method": "HSE06", "charge": 1, "stable_for_fermi_levels_eV": [0.0, 2.6], "net_spin_μB": 0, "structure": "One Si lies on a 6-fold site of In, with 6 O at 1.86 to 1.87 Å.", "energy_eV": {"HSE06": 4961.007}, "of_which_Kumagai_Oba_correction_eV": 0.05, "nearest_atoms": ["Si 0.00 0.00 0.00", "O 0.73 1.21 -1.21", "O -1.22 -0.73 -1.21", "O 1.21 -1.22 -0.73", "O -1.21 1.21 0.73", "O 1.22 0.73 1.21", "O -0.73 -1.21 1.22"]}], "search": {"charges_tried": [-1, 0, 1], "r2SCAN_relaxations_in_the_small_cell": 144, "r2SCAN_relaxations_in_the_main_cell": 4, "HSE06_relaxations": 2}, "host_crystal": {"lattice": "relaxed in r²SCAN", "primitive_cell_Å": ["5.0785 5.0785 5.0785", "5.0785 -5.0785 -5.0785", "-5.0785 5.0785 -5.0785"], "atoms_Å": ["In 0.0000 0.0000 0.0000", "In 0.0000 5.0785 0.0000", "In 0.0000 0.0000 -5.0785", "In 5.0785 0.0000 0.0000", "In -2.1945 5.0785 -2.5393", "In 7.2731 0.0000 -2.5393", "In 2.1945 0.0000 -2.5393", "In 2.8840 5.0785 -2.5393", "In 2.5393 2.8840 0.0000", "In 2.5393 2.1945 -5.0785", "In 7.6178 2.1945 0.0000", "In -2.5393 2.8840 -5.0785", "In 0.0000 2.5393 -7.2731", "In 5.0785 2.5393 2.1945", "In 5.0785 2.5393 -2.8840", "In 0.0000 2.5393 -2.1945", "O 0.9685 1.4232 -3.7361", "O 4.1100 3.6553 -1.3424", "O -0.9685 3.6553 -3.7361", "O 6.0471 1.4232 -1.3424", "O 0.9685 8.7339 -1.3424", "O 4.1100 -3.6553 -3.7361", "O -0.9685 6.5017 -1.3424", "O 6.0471 -1.4232 -3.7361", "O 1.3424 6.0471 -3.6553", "O 3.7361 -0.9685 -1.4232", "O 1.3424 4.1100 -1.4232", "O 3.7361 0.9685 -3.6553", "O 3.7361 6.0471 3.6553", "O 1.3424 -0.9685 -8.7339", "O 3.7361 4.1100 1.4232", "O 1.3424 0.9685 -6.5017", "O 1.4232 6.4210 0.9685", "O 3.6553 -1.3424 -6.0471", "O 3.6553 6.4210 -0.9685", "O 1.4232 -1.3424 -4.1100", "O 3.6553 3.7361 -4.1100", "O 1.4232 1.3424 -0.9685", "O 1.4232 3.7361 -6.0471", "O 3.6553 1.3424 0.9685"], "static_permittivity_in_r2SCAN_xx_yy_zz": [10.5, 10.5, 10.5], "supercells": {"small": {"atoms": 80, "nearest_image_Å": 10.2}, "main": {"atoms": 160, "nearest_image_Å": 14.4, "matrix": [[-1, 1, 0], [-1, -1, -2], [-1, -2, -1]], "k_point": [-0.02, 0.52, -0.25]}, "large": {"atoms": 320, "nearest_image_Å": 17.6}}}, "notes_on_the_results": {"notes_with_values_in_HSE06_unless_they_name_another_method": ["In HSE06 the host traps a hole by itself, 0.11 eV from the band's edge, so a further one that a defect holds no more than 0.05 eV deeper isn't counted."]}, "run_times": ["search of many r²SCAN relaxations, four at a time, in the small cell, 3 runs (80 atoms): 656 to 1,205 s each on 16 vCPUs (AMD EPYC).", "r²SCAN relaxation, in the main cell, 5 runs: 64 to 146 s each on 8 vCPUs (AMD EPYC).", "HSE06 band edges, in the primitive cell (40 atoms): 15 s on 32 vCPUs (AMD EPYC).", "r²SCAN band edges, in the primitive cell, 2 runs (40 atoms): 7 to 12 s each on 32 vCPUs (AMD EPYC).", "HSE06 relaxation, in the main cell, 3 runs: 6 to 7 s each on one H100.", "r²SCAN relaxation, in the large cell: 54 s on 32 vCPUs (AMD EPYC).", "r²SCAN relaxation, in the large cell: 6 s on one H100.", "PBE0 relaxation, in the main cell, 2 runs: 6 to 7 s each on one H100.", "PBE0 band edges, in the primitive cell (40 atoms): 12 s on 32 vCPUs (AMD EPYC)."]}